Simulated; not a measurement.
{"material": "AlN with Ca on 12.5% of the cation sites and Zr on 12.5% of the cation sites, stress-free", "wanted": "its permittivity, stiffness and piezoelectric constants", "series": ["AlN with 6 X on cation sites and 6 Zr on cation sites, in a cell of 48 formula units, stress-free: the element X changes", "AlN with 6 Ca on cation sites and 6 X on cation sites, in a cell of 48 formula units, stress-free: the element X changes", "AlN with n Ca on cation sites and n Zr on cation sites, in a cell of 48 formula units, stress-free: the number n changes"], "method": "Plane-wave PAW DFT in our DFT code, at 0 K, in a neutral periodic cell of 48 formula units, Al36Ca6Zr6N48, with a smooth cutoff centred at 570 eV (510 in HSE06). Structures were searched with the learned potential PET-MAD, and relaxed on the forces of r²SCAN+rVV10. The cations are in one fixed quasi-random arrangement. The cell's a and c are relaxed, and it keeps its hexagonal shape. Values in r²SCAN, PBEsol, LDA and HSE06 are each relaxed again in that functional, on its own lattice. Gaps are between the last filled and the first empty level on four k-points that include Γ, after a search for lower electronic states. Optical permittivities and Born charges are by perturbation theory, on k-points that our DFT code refines. The ions' harmonic response, the stiffness and the Berry phases are by finite differences on the k-point (¼, ¼, ¼), and in HSE06 on those four points.", "definitions": "Permittivities are relative and at fixed strain, stiffnesses are at fixed field, and piezoelectric constants are the proper ones. All are those of one domain, with no part from moving walls, hopping defects or a change of phase. Axis 3 is c, from a cation to the anion that it bonds along c, and the tensors are averaged about it. d33f = e33/C33 and e31f = e31 − e33·C13/C33 are a clamped film's, kt² = e33²/(e33² + ε₀·ε33·C33), and the sound speed is the longitudinal one at open circuit. The effective polar frequency is that at which one vibration with all the Born charges' strength would give the ions' part of the permittivity. The shifts are means along axis 3, for a field or a strain along it, and linearity is tested only there. Coordinations are Hoppe's effective ones.", "known_errors": ["Mean errors of r²SCAN+rVV10 against measurements at room temperature, with marks that were set beforehand: undoped wurtzites' stiffness, 5% on 15 values (mark 10%); undoped wurtzites' piezoelectric constants, 17% on 6 values (mark 20%); undoped wurtzites' static permittivity, 8% on 5 values (mark 15%); AlScN's stiffness, 5% on 14 values (mark 10%) and 8% on 6 changes with doping (mark 50%); AlScN's piezoelectric constants e, 10% on 11 values (mark 20%) and 22% on 2 changes with doping (mark 50%); AlScN's piezoelectric constants d, 13% on 7 values (mark 30%); d33 in wurtzite alloys other than AlScN, 57% on 4 values (mark 30%), which misses; their gain in d33, 37% on 6 changes with doping (mark 50%); AlN alloys' coupling, 36% on 7 values (mark 30%) and 65% on 2 changes with doping (mark 50%), which misses; AlN alloys' sound speed, 6% on 5 values (mark 7%) and 20% on 3 changes with doping (mark 50%); AlN alloys' static permittivity, 19% on 8 values (mark 20%); wurtzites' optical permittivity, 12% on 11 values (mark 10%) and 37% on 5 changes with doping (mark 50%), which misses.", "For AlN and its alloys alone, the sizes were off by these amounts: static permittivity −35 to +15% (9 values); constants e −13 to +24% (14 values); constants d −22 to +28% (9 values); coupling −4 to +94% (7 values); stiffness −16 to +14% (19 values); optical permittivity −6 to −3% (3 values).", "Most alloys' measured values are films' or resonators', and laboratories differ by up to about half, so that error may not all be the method's. Strained films, GaN's piezoelectric constants and hosts other than AlN, GaN and ZnO weren't checked against measurements.", "Against denser k-meshes, in three alloys, the semilocal permittivities, stiffnesses and e33 moved by 0.2% at most, and the shears' e by under 2%.", "In 8 polar cells VASP, along our DFT code's patterns of shifts, differed on average by 12.6% in the ions' part of ε33, 1.2% in e33 and 0.3% in C33.", "In 12 nitride alloys, the standard deviation between two or three quasi-random arrangements was 0 to 8% in e33, 1 to 12% in d33f and 0 to 5% in ε33."], "phases": {"wurtzite": {"static_permittivity_33": {"r²SCAN+rVV10": 12.29, "r²SCAN": 12.31, "PBEsol": 13.19, "LDA": 13.0, "HSE06": 12.22}, "static_permittivity_11": {"r²SCAN+rVV10": 9.65, "r²SCAN": 9.68, "PBEsol": 10.26, "LDA": 10.06, "HSE06": 9.5}, "optical_permittivity_33": {"r²SCAN+rVV10": 5.11, "r²SCAN": 5.08, "PBEsol": 5.63, "LDA": 5.56, "HSE06": 4.87}, "optical_permittivity_11": {"r²SCAN+rVV10": 4.9, "r²SCAN": 4.88, "PBEsol": 5.36, "LDA": 5.3, "HSE06": 4.69}, "e33_C_per_m2": {"r²SCAN+rVV10": 2.0, "r²SCAN": 1.92, "PBEsol": 2.12, "LDA": 2.26, "HSE06": 1.99}, "e31_C_per_m2": {"r²SCAN+rVV10": -0.68, "r²SCAN": -0.65, "PBEsol": -0.7, "LDA": -0.75, "HSE06": -0.66}, "e15_C_per_m2": {"r²SCAN+rVV10": -0.3, "r²SCAN": -0.28, "PBEsol": -0.31, "LDA": -0.33, "HSE06": -0.28}, "d33_pm_per_V": {"r²SCAN+rVV10": 13.4, "r²SCAN": 12.6, "PBEsol": 16.4, "LDA": 17.3, "HSE06": 13.5}, "d31_pm_per_V": {"r²SCAN+rVV10": -5.2, "r²SCAN": -4.8, "PBEsol": -6.3, "LDA": -6.6, "HSE06": -5.1}, "d15_pm_per_V": {"r²SCAN+rVV10": -3.2, "r²SCAN": -3.0, "PBEsol": -3.6, "LDA": -3.7, "HSE06": -3.0}, "d33f_pm_per_V": {"r²SCAN+rVV10": 8.35, "r²SCAN": 7.97, "PBEsol": 9.76, "LDA": 10.08, "HSE06": 8.41}, "e31f_C_per_m2": {"r²SCAN+rVV10": -1.66, "r²SCAN": -1.56, "PBEsol": -1.83, "LDA": -1.99, "HSE06": -1.64}, "thickness_coupling_kt2_percent": {"r²SCAN+rVV10": 13.3, "r²SCAN": 12.3, "PBEsol": 15.1, "LDA": 16.5, "HSE06": 13.4}, "C33_GPa": {"r²SCAN+rVV10": 240, "r²SCAN": 241, "PBEsol": 218, "LDA": 224, "HSE06": 237}, "C11_GPa": {"r²SCAN+rVV10": 296, "r²SCAN": 295, "PBEsol": 279, "LDA": 293, "HSE06": 298}, "C12_GPa": {"r²SCAN+rVV10": 139, "r²SCAN": 136, "PBEsol": 135, "LDA": 144, "HSE06": 138}, "C13_GPa": {"r²SCAN+rVV10": 117, "r²SCAN": 115, "PBEsol": 115, "LDA": 123, "HSE06": 117}, "C44_GPa": {"r²SCAN+rVV10": 92, "r²SCAN": 92, "PBEsol": 86, "LDA": 89, "HSE06": 94}, "sound_speed_along_c_km_per_s": {"r²SCAN+rVV10": 8.78, "r²SCAN": 8.77, "PBEsol": 8.45, "LDA": 8.55, "HSE06": 8.73}, "gap_eV": {"r²SCAN+rVV10": 1.81, "r²SCAN": 1.83, "PBEsol": 1.51, "LDA": 1.47, "HSE06": 2.68}, "lattice_constants_A": {"r²SCAN+rVV10": [3.263, 5.077], "r²SCAN": [3.267, 5.09], "PBEsol": [3.269, 5.071], "LDA": [3.244, 5.023], "HSE06": [3.265, 5.075]}, "what_explains_them_in_r²SCAN+rVV10": {"c_over_a": 1.556, "mean_u": 0.3901, "least_and_most_buckling_of_a_column_A": [0.21, 0.73], "volume_per_cation_site_A3": 23.41, "density_g_per_cm3": 3.593, "by_element": {"Al": {"coordination": 3.9, "bond_A": 1.906, "bader_charge_e": 2.49, "born_charge_11_33_e": [2.61, 2.73], "shift_against_N_pm_per_MV_per_cm": 0.27, "shift_against_N_pm_per_percent_of_strain": 0.84}, "Zr": {"coordination": 4.0, "bond_A": 2.07, "bader_charge_e": 2.28, "born_charge_11_33_e": [3.79, 4.1], "shift_against_N_pm_per_MV_per_cm": 0.49, "shift_against_N_pm_per_percent_of_strain": 2.52}, "Ca": {"coordination": 4.0, "bond_A": 2.265, "bader_charge_e": 1.43, "born_charge_11_33_e": [2.13, 2.23], "shift_against_N_pm_per_MV_per_cm": 0.42, "shift_against_N_pm_per_percent_of_strain": 2.31}, "N": {"coordination": 3.6, "bond_A": 1.932, "bader_charge_e": -2.33, "born_charge_11_33_e": [-2.7, -2.84]}}, "largest_shear_stress_that_the_held_shape_leaves_GPa": 1.9, "effective_polar_frequency_11_33_per_cm": [579, 495], "ions'_part_of_the_permittivity_33": {"linear": 7.19, "between fields of ±1 MV/cm": 7.18}, "with_the_ions_clamped": {"e33_C_per_m2": -0.48, "C33_GPa": 389}, "ions'_part_of_e33_C_per_m2": {"linear": 2.49, "between strains of ±0.5%": 2.49}}}}, "changes": {"from": "AlN, stress-free", "the wurtzite phase's static permittivity along c": {"r²SCAN+rVV10": 3.14, "r²SCAN": 3.14, "PBEsol": 3.4, "LDA": 3.47, "HSE06": 3.07, "methods_agree_on_the_sign": "yes"}, "the wurtzite phase's e33, in C/m²": {"r²SCAN+rVV10": 0.49, "r²SCAN": 0.46, "PBEsol": 0.53, "LDA": 0.62, "HSE06": 0.46, "methods_agree_on_the_sign": "yes"}, "the wurtzite phase's d33 with its plane clamped, in pm/V": {"r²SCAN+rVV10": 4.43, "r²SCAN": 4.16, "PBEsol": 5.28, "LDA": 5.65, "HSE06": 4.39, "methods_agree_on_the_sign": "yes"}, "the wurtzite phase's thickness coupling kt², in %": {"r²SCAN+rVV10": 6.5, "r²SCAN": 5.9, "PBEsol": 7.5, "LDA": 8.6, "HSE06": 6.3, "methods_agree_on_the_sign": "yes"}, "the wurtzite phase's C33, in GPa": {"r²SCAN+rVV10": -144, "r²SCAN": -143, "PBEsol": -136, "LDA": -147, "HSE06": -144, "methods_agree_on_the_sign": "yes"}}, "r²SCAN+rVV10_structure_of_the_wurtzite_phase": {"cell_A": [[9.79, 0.0, 0.0], [0.0, 11.304, 0.0], [0.0, 0.0, 10.155]], "fractional_positions": {"Al": "0.9967 0.0026 0.9980; 0.1574 0.2543 0.0025; 0.9997 0.1612 0.2509; 0.1584 0.4099 0.2494; 0.9942 0.9996 0.5031; 0.1488 0.2564 0.5014; 0.9930 0.1690 0.7487; 0.1506 0.4145 0.7503; 0.9983 0.4988 0.9956; 0.0002 0.6722 0.2589; 0.1579 0.9261 0.2618; 0.9917 0.5008 0.5088; 0.1505 0.7553 0.5100; 0.9870 0.6637 0.7448; 0.1580 0.9163 0.7451; 0.3273 0.1753 0.2627; 0.5051 0.4082 0.2608; 0.5109 0.2492 0.4997; 0.3271 0.4920 0.0136; 0.5062 0.7432 0.9989; 0.5084 0.9279 0.2641; 0.5158 0.7528 0.5042; 0.5077 0.9039 0.7455; 0.8374 0.2480 0.9936; 0.6711 0.1571 0.2608; 0.6760 0.9955 0.5063; 0.8341 0.2445 0.5066; 0.6747 0.1642 0.7412; 0.8374 0.4149 0.7515; 0.6700 0.5013 0.9971; 0.8356 0.7504 0.9940; 0.8378 0.9245 0.2566; 0.6798 0.5017 0.5107; 0.8371 0.7543 0.5060; 0.6817 0.6697 0.7496; 0.8434 0.9148 0.7488", "Zr": "0.1490 0.7527 0.9885; 0.5049 0.2578 0.0052; 0.3297 0.6725 0.2366; 0.3238 0.4897 0.4860; 0.8401 0.4100 0.2455; 0.6742 0.6734 0.2441", "Ca": "0.3380 0.9990 0.9966; 0.3348 0.0007 0.4893; 0.3244 0.1621 0.7329; 0.5038 0.4168 0.7413; 0.3375 0.6765 0.7473; 0.6727 0.9950 0.9851", "N": "0.9994 0.0034 0.1898; 0.1558 0.2507 0.1932; 0.9946 0.1636 0.4386; 0.1346 0.4149 0.4318; 0.9988 0.0072 0.6899; 0.1304 0.2636 0.6836; 0.9982 0.1678 0.9414; 0.1610 0.4200 0.9463; 0.0111 0.5116 0.1862; 0.1514 0.7624 0.1971; 0.9944 0.6621 0.4449; 0.1349 0.9055 0.4404; 0.9942 0.5014 0.6956; 0.1337 0.7561 0.6960; 0.9804 0.6532 0.9344; 0.1448 0.9192 0.9331; 0.3323 0.0055 0.2354; 0.5065 0.2461 0.2141; 0.3268 0.2105 0.4453; 0.5238 0.4181 0.4476; 0.3335 0.9620 0.7089; 0.5241 0.2341 0.6764; 0.3244 0.1954 0.9566; 0.4985 0.4353 0.9675; 0.3321 0.4826 0.2135; 0.5033 0.7669 0.1901; 0.3314 0.6798 0.4489; 0.5323 0.9037 0.4419; 0.3006 0.4879 0.6761; 0.5358 0.7483 0.6812; 0.3348 0.6574 0.9940; 0.5031 0.8829 0.9247; 0.6717 0.0000 0.2107; 0.8331 0.2361 0.1871; 0.6750 0.1626 0.4451; 0.8340 0.4128 0.4483; 0.6781 0.9969 0.6983; 0.8342 0.2521 0.6924; 0.6782 0.1871 0.9262; 0.8352 0.4150 0.9521; 0.6605 0.4942 0.1904; 0.8496 0.7594 0.1883; 0.6781 0.6621 0.4439; 0.8366 0.9147 0.4452; 0.6982 0.5132 0.6925; 0.8363 0.7532 0.6911; 0.6731 0.6629 0.9535; 0.8620 0.9009 0.9331"}}, "run_times": ["one phase's search with PET-MAD, and its r²SCAN+rVV10 relaxations in our DFT code, 2 runs (96 atoms): 223 to 325 s each on 8 vCPUs (AMD EPYC).", "r²SCAN+rVV10 relaxations and responses to fields and strains, for 1 phase, in our DFT code (96 atoms): 83 s on one H200.", "the phases relaxed again in r²SCAN, in our DFT code, with steps from PET-MAD (96 atoms): 79 s on 8 vCPUs (AMD EPYC).", "r²SCAN relaxations and responses to fields and strains, for 1 phase, in our DFT code (96 atoms): 38 s on one H200.", "the phases relaxed again in PBEsol, in our DFT code, with steps from PET-MAD (96 atoms): 56 s on 8 vCPUs (AMD EPYC).", "PBEsol relaxations and responses to fields and strains, for 1 phase, in our DFT code (96 atoms): 52 s on one H200.", "the phases relaxed again in LDA, in our DFT code, with steps from PET-MAD (96 atoms): 58 s on 8 vCPUs (AMD EPYC).", "LDA relaxations and responses to fields and strains, for 1 phase, in our DFT code (96 atoms): 31 s on one H200.", "HSE06 relaxations and responses to fields and strains, for 1 phase, in our DFT code (96 atoms): 143 s on one H200."]}